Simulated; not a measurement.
{"formula": "Ta2Mn3Fe", "space_group": "R-3m", "property": "Bader charges", "method": {"name": "r²SCAN, with Bader's analysis of the density", "program": "our DFT code", "known_error": "In our tests on over 100 crystals, our DFT code's and VASP's mean charges of an element differed by 0.01 e in the median, and by about 0.3 e at most, in perchlorates, where our DFT code's match a calculation with all the electrons."}, "notes": ["A Bader charge is not an oxidation state: in a salt it's usually smaller, and in an alloy it also counts how the atoms share the space.", "Our own script averages the atoms' charges, and gives any maximum of the density on a bond between two like atoms of a non-metal or metalloid to those atoms.", "Electrons between the atoms, as in an electride, count as an atom's unless the density has a maximum there.", "The values leave out spin–orbit coupling.", "The remaining notes are on the crystal's structure and ground state.", "r²SCAN puts the magnetic metals Cr, Fe and Co too low in energy beside many of their compounds, so one that has been made can seem unstable, most of all where that element is among its competing phases.", "r²SCAN can give a metal moments that are too large, or that the real one lacks, and can choose the wrong order."], "caution": "The crystal's structure or ground state is in some doubt; see the notes after the results.", "values": {"mean_charges_e": {"Ta": 0.76, "Mn": -0.31, "Fe": -0.6}, "mean_basin_volumes_Å3": {"Ta": 15.4, "Mn": 12.5, "Fe": 13.1}}, "structure": {"cell": {"a": 4.875, "c": 11.889}, "sites": [["Ta", "6c", 0, 0, 0.3749], ["Mn", "9d", 0.5, 0, 0.5], ["Fe", "3a", 0, 0, 0]], "relaxed_in": "r²SCAN", "starting_structure": "a calculated one from the Alexandria database"}, "ground_state": {"method": "r²SCAN", "program": "our DFT code", "energy_above_hull_meV_per_atom": 41, "magnetic_order": "antiferromagnetic", "kind_of_order_is_decided_in_this_method": false}, "notes_on_the_results": {"notes": ["The remaining notes are on the crystal's structure and ground state.", "Another structure of this formula, one built by analogy with a form of Nb₂Mn₃Fe, in space group P6_3/mmc, lies 17 meV per atom below the crystal.", "The magnetic order is undecided, since the lowest states are too close to rank with confidence.", "In its magnetic order, a distortion strains the crystal by up to 1.3% and shifts atoms by up to 0.05 Å, which is averaged out in the structure that is given."]}, "run_times": {"this_property": ["Our DFT code, r²SCAN single point with Bader charges (12 atoms, 500 k-points, spin-polarised): 61 s on 16 vCPUs (AMD EPYC)."]}}